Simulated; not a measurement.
{"formula": "MgPd3B", "space_group": "C2", "property": "plasma frequency and Fermi velocity", "method": {"name": "r²SCAN", "program": "The DFT code and BoltzTraP2 26.3.1", "known_error": "In our tests on 28 metals, its plasma frequencies missed the measured ones by 13% in the median and were mostly too high, most of all in the magnets Fe and FeSn, at 1.7 and 2.6 times the measured."}, "notes": ["BoltzTraP2 interpolated the bands from 1161 irreducible k-points. The sums over the Fermi surface are at 300 K, without spin–orbit coupling. The plasma frequency is Drude's, unscreened. All electrons are taken to have one mean free path λ, which isn't calculated. Correlations that make electrons heavier are left out."], "structure": {"cell": {"a": 7.883, "b": 7.977, "c": 4.469, "beta": 98.95}, "sites": [["Mg", "2a", 0, 0, 0], ["Mg", "2a", 0, 0.42, 0], ["Pd", "2b", 0, 0.2409, 0.5], ["Pd", "2b", 0, 0.6098, 0.5], ["Pd", "4c", 0.1869, 0.9269, 0.5477], ["Pd", "4c", 0.2059, 0.7022, 0.0499], ["B", "4c", 0.2389, 0.1701, 0.3949]], "relaxed_in": "r²SCAN", "starting_structure": "a calculated one from the Alexandria database"}, "values": {"plasma_frequency_eV": 3.55, "rms_fermi_velocity_1e5_m_per_s": 5.4, "resistivity_times_mean_free_path_1e-16_ohm_m2": 22.5, "lowest_plasma_frequency_eV": 3.01, "highest_plasma_frequency_eV": 4.37, "resistivity_times_mean_free_path_along_best_axis_1e-16_ohm_m2": 16.3, "resistivity_times_mean_free_path_along_worst_axis_1e-16_ohm_m2": 29.2}, "ground_state": {"method": "r²SCAN", "program": "dft", "energy_above_hull_meV_per_atom": 56, "magnetic_order": "none"}, "notes_on_the_results": {"notes": ["The plasma frequency is 4.37 eV at 19° from c, 3.10 along b and 3.01 at 19° from the normal to the bc plane, with a root mean square of 3.55. On their own k-mesh, these sums have 0.23 states per eV and atom at the Fermi level.", "The resistivity times λ is 16.3 × 10⁻¹⁶ Ω m² at 19° from c, 26.6 along b and 29.2 at 19° from the normal to the bc plane, with a harmonic mean of 22.5."]}, "run_times": {"this_property": ["r²SCAN single point with band energies, 5 runs (10 atoms, 320 k-points): from 18 s (bands at 160 k-points) to 56 s (bands at 1,161 k-points) on 16 vCPUs (Intel Xeon), summing to 3.0 min.", "BoltzTraP2, band interpolation and Boltzmann transport, 3 runs (10 atoms, 4 bands): from 4 s (160 irreducible k-points) to 8 s (1,161 irreducible k-points) on 4 vCPUs (AMD EPYC), summing to 17 s.", "Together these used 48 vCPU-minutes."]}}